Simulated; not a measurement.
{"formula": "BaPb2S3", "space_group": "Immm", "property": "refractive index and optical absorption", "method": {"name": "r²SCAN+rVV10 by independent particles, moved to HSE06's gap, without excitons, local fields, phonons or spin–orbit coupling", "program": "dft", "known_error": "In our tests on 54 crystals with direct gaps over 1.2 eV, it missed the refractive index measured below the gap by 3% on average, while Abbe numbers were about a quarter too high, and absorption near the edge was often only half the measured."}, "notes": ["If p, d or f levels of Pb form a band edge, spin–orbit coupling mixes them, which can shrink the spread between polarisations.", "The onsets share the error of HSE06's gap. In our tests on 56 compounds of Tl, Pb or Bi, HSE06 without spin–orbit coupling missed the measured gap by 0.5 eV on average, and was usually too wide.", "Coordinates of k are in the reciprocal axes of the conventional cell.", "The remaining notes are on the crystal's structure and ground state.", "Without spin–orbit coupling, the gap in r²SCAN+rVV10 of a compound of Pb, Bi or Po can be far wider than the real one, as it is in PbTe and Bi₂Te₃.", "With spin–orbit coupling a gap in r²SCAN+rVV10 is usually too narrow, so it needn't be nearer the real one than the gap without."], "caution": "Some of these results are doubtful; see the notes after them.", "structure": {"cell": {"a": 4.299, "b": 6.104, "c": 12.947}, "sites": [["Ba", "2a", 0, 0, 0], ["Pb", "4i", 0, 0, 0.3332], ["S", "2d", 0.5, 0, 0.5], ["S", "4j", 0.5, 0, 0.176]], "relaxed_in": "r²SCAN+rVV10", "starting_structure": "a calculated one from the Alexandria database"}, "values": {"refractive_index_at_long_wavelengths": 2.95, "electronic_permittivity": 8.71, "refractive_index_at_589_nm": 3.47, "refractive_index_at_589_nm_by_polarisation": {"along a": 3.3, "along b": 3.84, "along c": 3.26}, "birefringence_at_long_wavelengths": 0.193, "birefringence_at_589_nm": 0.576, "abbe_number": null, "onset_of_direct_absorption_at_1_per_μm_eV": 2.28, "onset_above_band_gap_eV": 0.11, "onset_of_direct_absorption_at_10_per_μm_eV": 2.4, "direct_absorption_at_589_nm_per_μm": 0, "efficiency_of_an_ideal_solar_cell_0.5_μm_thick_by_direct_absorption_percent": 16.2}, "ground_state": {"method": "r²SCAN+rVV10", "program": "dft", "energy_above_hull_meV_per_atom": 10, "magnetic_order": "none"}, "notes_on_the_results": {"notes": ["Every transition is moved up by 0.31 eV, which makes the least direct gap 2.24 eV, as in HSE06. The band gap in HSE06 is 2.17 eV, and without phonons nothing is absorbed between the two.", "The transition across r²SCAN+rVV10's least direct gap, at a point near k = (0, 0.56, 0), is allowed: its Kane energy 2|p|²/m is 1.01 eV, as a mean over polarisations (0.00 along a, 0.00 along b and 3.0 along c). Another strong transition lies only 0.10 eV higher, and isn't counted.", "Some polarisation reaches 1 per μm at 2.26 eV, and at 2.55 eV all of them do, a spread of 0.29 eV. By axis, it is first reached at 2.55 eV along a, 2.27 eV along b and 2.26 eV along c.", "Up to 9 eV, the mean ε₂, smoothed by 0.1 eV, has peaks of 17 at 3.8 eV and 4.6 at 7.5 eV.", "The mean index rises by 0.4510 from 656 to 486 nm, for an Abbe number of 5.5, which doesn't count, since the crystal absorbs at or near those wavelengths.", "Sunlight (AM1.5G) offers 11.1 mA/cm² above the band gap of 2.17 eV, of which a film 500 nm thick on a mirror, with no reflection at its front, absorbs 9.4 by direct transitions. With only the radiative loss of a perfect absorber with that gap, a film's efficiency would be 16.2%.", "Spin–orbit coupling, which is left out, narrows the least direct gap by 0.76 eV, and may move the onsets by as much. The absorption at 589 nm could then be much stronger. A solar cell's efficiency could be far from this one."]}, "run_times": {"this_property": ["HSE06 single point with band energies (6 atoms, 72 k-points, bands at 5 k-points): 16 s on 16 vCPUs (Intel Xeon).", "r²SCAN+rVV10 single point with independent-particle optics (6 atoms, 120 k-points, 60-point k-mesh for the optics, 64 bands, k·p interpolation between the k-points): 34 s on 4 vCPUs (Intel Xeon).", "r²SCAN+rVV10 single point with independent-particle optics (6 atoms, 120 k-points, 1 k-point for the optics, 17 empty bands): 21 s on 4 vCPUs (Intel Xeon).", "Together these used 7.9 vCPU-minutes."]}}